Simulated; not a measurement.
{"material": "amorphous Sb₂₉Ge₁₇Te₅₄", "family": "selector and phase-change alloys", "design": {"base": "Te", "second": "Sb", "second_percent": 29, "third": "Ge", "third_percent": 17, "fourth": null, "fourth_percent": 0}, "nominal_atomic_percent": {"Ge": 17.0, "Sb": 29.0, "Te": 54.0}, "method": "One cell of this glass, which learned potentials quenched from the melt and DFT then relaxed. One cell's values scatter about the glass's. The melts were cooled under a load, which was chosen to bring six trial glasses near their measured densities. So fast a quench leaves more disorder than a real glass has, and the composition may really crystallise or unmix. VASP then calculated the cells in r²SCAN+rVV10 at one k-point, without spin. A cell counts as relaxed if no force is over 0.15 eV/Å. A learned potential proposes how the ions follow a strain or a field, and directions in which it slides are pinned. That can leave one cell's modulus a fifth too high. The moduli are Voigt's averages, an upper bound. Neighbours are counted within 0.4 Å of the sum of their covalent radii but not across four-membered rings, and their means are over the atoms. The mean bond length averages each kind of bond's median. The formation energy is from the elements' crystals and molecules, whose runs had their own cutoff and k-meshes, with no correction. The electrons' responses are plain r²SCAN's. The spectrum is of independent electrons on a finer mesh, with the empty bands raised by HSE06's shift. Tauc's line is fitted where α is 100,000 to 400,000 per cm. The index is at 1550 nm, from that spectrum alone. The index leaves out the defects' absorption, below the Tauc gap or under 0.25 eV in r²SCAN. A nearly gapless cell's index can be a fifth from the others'.", "check_against_measurements": {"summary": "Against measurements on chalcogenide films and glasses, this method's mean error, and its root-mean-square error in a change, were: density 3% low and 4% (32 cases, and 1 with no value); Young's modulus 14% low and 20% (32 cases); index 7% high and 11% (18 cases); dielectric constant κ 4% high and 24% (8 cases, and 2 with no value); Tauc gap 22% low and 29% (27 cases). Over amorphous materials of all sorts, they were 1% high and 2% for 50 bond lengths, and 1% high and 13% for 53 coordination numbers. Between like materials the Tauc gap did no better than predicting no change. There were too few cases to judge dielectric constant κ. No formation energy or thermal conductivity was compared.", "properties": {"density": {"bar": "met", "least_change_taken_as_resolved": "10%"}, "Young's modulus": {"bar": "missed, with an error in a change of 20%, against a bar of 13% and 44% for predicting no change", "least_change_taken_as_resolved": "22%"}, "refractive index": {"bar": "missed, with an error in a change of 11%, against a bar of 3.5% and 22% for predicting no change", "least_change_taken_as_resolved": "13%"}, "mean bond length": {"bar": "missed, with an error in a change of 2.7% among films, against a bar of 2% and 22% for predicting no change", "least_change_taken_as_resolved": "4%"}, "mean coordination number": {"bar": "missed, with an error in a change of 13% (15% among films), against a bar of 10% and 69% for predicting no change", "least_change_taken_as_resolved": "17%"}}, "failed": {"Tauc gap, between like materials": "an error in a change of 29%, against a bar of 9% and 24% for predicting no change"}}, "atoms_in_the_cell": {"Ge": 17, "Sb": 28, "Te": 53}, "density_g_per_cm3": 5.756, "youngs_modulus_gpa": 23.079, "mean_coordination": 2.714, "mean_bond_length_angstrom": 2.839, "formation_energy_ev_per_atom": 0.021, "bulk_modulus_gpa": 19.75, "shear_modulus_gpa": 8.841, "failures": [], "structure_from_the_learned_potential": {"cubic_cell_side_angstrom": 14.725, "positions_angstrom": {"Ge": [[3.912, 7.98, 4.353], [3.172, 13.086, 9.016], [2.029, 2.796, 10.266], [10.724, 0.213, 11.007], [0.757, 6.435, 8.498], [14.485, 9.914, 4.191], [3.296, 1.209, 6.308], [10.054, 14.207, 4.095], [8.774, 3.614, 10.988], [10.41, 11.432, 7.951], [11.126, 10.842, 5.664], [10.956, 7.04, 6.54], [3.19, 10.807, 6.387], [10.22, 4.586, 3.921], [6.88, 14.609, 13.36], [6.717, 5.001, 11.466], [1.431, 9.654, 10.853]], "Sb": [[1.346, 2.715, 2.968], [2.333, 4.879, 4.631], [2.57, 12.676, 2.764], [8.771, 4.234, 1.691], [1.582, 1.171, 12.443], [13.723, 7.176, 12.793], [6.666, 14.324, 3.287], [5.182, 4.137, 4.381], [7.119, 11.794, 9.915], [7.082, 11.361, 5.754], [14.012, 2.003, 13.913], [12.281, 2.909, 4.519], [2.993, 5.964, 12.09], [10.751, 3.183, 7.873], [9.703, 8.065, 0.742], [4.633, 5.22, 8.221], [6.799, 10.599, 13.919], [13.586, 14.129, 3.906], [9.899, 12.759, 0.62], [3.48, 1.27, 0.082], [14.082, 6.543, 4.267], [0.021, 13.73, 11.261], [11.09, 10.529, 11.555], [5.511, 6.819, 13.366], [12.478, 3.531, 11.831], [13.941, 11.53, 0.6], [4.959, 4.973, 0.809], [3.862, 12.951, 11.739]], "Te": [[1.89, 4.13, 7.468], [4.938, 13.146, 14.627], [8.983, 9.27, 5.342], [4.89, 8.967, 0.493], [0.327, 1.518, 5.304], [7.091, 6.421, 9.325], [10.604, 5.253, 9.841], [4.84, 10.348, 11.43], [9.077, 12.662, 12.536], [1.122, 11.653, 12.802], [8.286, 0.388, 1.033], [11.746, 14.489, 6.187], [4.791, 10.358, 3.83], [8.612, 8.429, 12.914], [7.343, 6.645, 2.041], [5.839, 2.442, 13.764], [12.239, 11.387, 3.02], [4.501, 13.488, 6.694], [8.928, 4.907, 6.17], [1.6, 7.924, 13.589], [5.787, 10.112, 7.915], [1.9, 8.296, 5.953], [1.016, 12.209, 5.141], [10.683, 5.437, 0.006], [13.54, 8.747, 10.454], [13.128, 5.208, 6.61], [6.015, 14.419, 10.451], [0.716, 14.3, 1.335], [12.821, 1.681, 9.766], [3.133, 7.478, 9.622], [13.04, 9.293, 6.575], [8.489, 13.182, 7.677], [4.764, 3.364, 10.443], [8.608, 1.756, 9.103], [1.284, 11.266, 8.552], [9.927, 2.213, 12.908], [8.227, 1.316, 4.863], [12.117, 12.469, 9.645], [9.508, 9.446, 9.487], [5.631, 2.785, 6.803], [2.217, 3.963, 14.686], [1.531, 10.275, 1.646], [11.635, 1.012, 2.386], [12.623, 14.3, 13.157], [13.697, 4.317, 2.41], [2.966, 6.682, 2.271], [0.193, 4.927, 10.805], [4.329, 1.258, 3.156], [5.796, 6.767, 5.642], [8.194, 10.887, 1.766], [12.739, 8.839, 0.276], [11.225, 7.06, 3.762], [1.793, 0.582, 8.604]]}}, "structure_relaxed_by_dft": {"cubic_cell_side_angstrom": 14.874, "positions_angstrom": {"Ge": [[3.804, 8.132, 4.569], [3.499, 13.162, 8.977], [2.029, 2.755, 10.161], [10.809, 0.302, 11.077], [0.699, 6.405, 8.643], [14.462, 9.927, 4.219], [3.135, 1.254, 6.403], [10.131, 14.279, 4.088], [8.858, 3.692, 11.149], [10.545, 11.68, 7.835], [11.121, 10.647, 5.667], [11.11, 7.058, 6.617], [2.968, 10.908, 6.555], [10.376, 4.68, 3.928], [7.259, 14.771, 13.294], [6.728, 5.06, 11.644], [1.892, 9.744, 11.015]], "Sb": [[1.387, 2.759, 3.041], [2.397, 4.936, 4.685], [2.521, 12.75, 3.062], [9.029, 4.224, 1.634], [1.656, 1.164, 12.437], [13.753, 7.286, 13.126], [6.631, 14.429, 3.163], [5.279, 4.394, 4.435], [7.218, 11.75, 9.951], [6.96, 11.535, 5.791], [14.396, 2.091, 14.016], [12.385, 2.979, 4.569], [2.913, 6.016, 12.393], [10.72, 3.286, 7.915], [10.025, 8.114, 0.594], [4.766, 5.113, 8.394], [6.941, 10.629, 14.059], [13.684, 14.305, 4.042], [10.006, 12.912, 0.579], [3.733, 1.45, 0.12], [14.282, 6.602, 4.413], [14.789, 14.017, 11.323], [11.646, 10.516, 11.209], [5.425, 7.039, 13.43], [12.687, 3.585, 11.876], [14.277, 12.245, 0.484], [5.114, 5.172, 0.728], [3.935, 13.084, 12.017]], "Te": [[1.851, 4.074, 7.678], [5.225, 13.341, 14.605], [8.881, 9.339, 5.313], [4.984, 9.03, 0.57], [0.308, 1.514, 5.393], [7.195, 6.349, 9.41], [10.745, 5.297, 9.966], [4.683, 10.432, 11.526], [9.105, 12.77, 12.746], [0.95, 11.892, 12.996], [8.438, 0.366, 1.04], [11.749, 14.668, 6.23], [4.795, 10.446, 3.901], [8.84, 8.55, 12.962], [7.479, 6.527, 1.941], [6.117, 2.828, 14.251], [12.147, 11.399, 3.385], [4.363, 13.636, 6.364], [8.985, 4.926, 6.15], [1.499, 7.948, 13.901], [5.673, 10.291, 7.994], [1.811, 8.342, 6.236], [0.791, 12.212, 5.306], [10.969, 5.462, 14.866], [13.72, 8.609, 10.591], [13.247, 5.204, 6.712], [6.108, 14.367, 10.568], [0.836, 14.576, 1.51], [12.945, 1.684, 9.837], [3.046, 7.469, 9.862], [13.072, 9.256, 6.719], [8.498, 13.288, 7.803], [4.736, 3.297, 10.653], [8.64, 1.834, 9.25], [1.418, 11.345, 8.807], [10.093, 2.197, 12.992], [8.173, 1.1, 4.91], [12.447, 12.566, 9.351], [9.819, 9.553, 9.247], [5.735, 2.903, 6.785], [2.141, 3.898, 0.093], [1.326, 10.518, 1.741], [11.736, 1.007, 2.445], [12.766, 14.53, 13.257], [13.886, 4.324, 2.504], [2.793, 6.869, 2.52], [0.248, 4.91, 10.991], [4.425, 1.385, 3.024], [5.759, 6.905, 5.798], [8.267, 10.98, 1.696], [12.746, 9.227, 0.1], [11.441, 7.143, 3.829], [1.792, 0.37, 8.613]]}}, "run_times": ["melt and quench on a learned NEP in LAMMPS, and an anneal on PET-MAD-S 1.6, 6 runs (98 to 102 atoms): 837 to 1,395 s each on 4 vCPUs (AMD EPYC).", "r²SCAN+rVV10 relaxation in VASP, 6 runs (98 to 102 atoms): 565 to 3,253 s each on 16 vCPUs (AMD EPYC, Intel Xeon).", "r²SCAN response to a field in VASP, with no result, 3 runs: 112 to 162 s each on 16 vCPUs (AMD EPYC).", "r²SCAN+rVV10 elastic constants in VASP, 6 runs (98 to 102 atoms): 1,382 to 2,054 s each on 16 vCPUs (AMD EPYC, Intel Xeon).", "HSE06 levels in VASP, 4 runs (98 to 102 atoms): 149 to 273 s each on 16 vCPUs (AMD EPYC, Intel Xeon).", "r²SCAN optical spectrum in VASP, 4 runs (98 to 102 atoms): 439 to 691 s each on 16 vCPUs (AMD EPYC, Intel Xeon).", "r²SCAN response to a field in VASP (98 atoms): 8,065 s on 16 vCPUs (AMD EPYC).", "r²SCAN+rVV10 force constants in VASP (98 atoms): 618 s on 16 vCPUs (AMD EPYC)."]}